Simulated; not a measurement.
{"formula": "K2SnS4", "space_group": "C2/m", "property": "Mössbauer parameters", "of": {"nucleus": "119Sn"}, "method": {"name": "r²SCAN+rVV10", "program": "dft", "known_error": "In our tests its isomer shifts missed 27 measured ones by 0.12 mm/s on average, and its splittings were typically a quarter off, and too large for tin(II)."}, "notes": ["The parameters are for atoms at rest. Velocities are for the γ ray of 23.87 keV. The splitting has the sign of eQVzz, for the excited level's tabulated quadrupole moment Q of −132 mb (Stone, IAEA, INDC(NDS)-0833, 2021).", "The isomer shift is against CaSnO₃ or SnO₂, from the density at the nucleus by a straight line that is fitted to the measured shifts of 27 sites. How well it ranks similar crystals hasn't been tested.", "Spin–orbit coupling is left out, which can move the gradients at and beside Sn. In our tests it moved some heavy elements' by next to nothing, and Bi's in Bi₂Se₃ by over half.", "The remaining notes are on the crystal's structure and ground state.", "The gap in r²SCAN+rVV10 is typically 20 to 30% too narrow, by our tests."], "structure": {"cell": {"a": 14.456, "b": 7.167, "c": 9.325, "beta": 123.24}, "sites": [["K", "4i", 0.0843, 0, 0.3473], ["K", "4i", 0.3485, 0, 0.206], ["Sn", "4i", 0.3307, 0, 0.7738], ["S", "4i", 0.1615, 0, 0.7487], ["S", "4i", 0.369, 0, 0.5626], ["S", "8j", 0.08, 0.2362, 0.0259]], "relaxed_in": "r²SCAN+rVV10", "starting_structure": "a guess, made by putting other elements into a known structure and scaling its cell"}, "values": {"sites": {"Sn": {"isomer_shift_mm_per_s": 1.38, "quadrupole_splitting_mm_per_s": 1.41, "Vzz_1e21_V_per_m2": -16.6, "asymmetry": 0.35, "Vzz_axis": "at 23° to its shortest bond (to S)"}}}, "ground_state": {"method": "r²SCAN+rVV10", "program": "dft", "energy_above_hull_meV_per_atom": 53, "magnetic_order": "none"}, "notes_on_the_results": {"notes": ["By Löwdin's projections, Sn's valence shell holds 1.16 s and 2.05 p electrons, of which the p orbital along the axis of Vzz holds 0.70 electrons, and the two across it 0.67 each on average. These counts move charge from anions to cations, so they compare only between sites with like neighbours, and to about 0.03 electron. In our tests an imbalance of under 0.2 electron followed the gradient poorly. In a few test crystals an s electron was worth about +3.6 mm/s of shift, and a p electron −0.4."]}, "run_times": {"this_property": ["r²SCAN+rVV10 single point with electric field gradients (14 atoms, 96 k-points): 17 s on 16 vCPUs (Intel Xeon).", "r²SCAN+rVV10 single point (14 atoms, 96 k-points): 29 s on 16 vCPUs (Intel Xeon).", "Together these used 12 vCPU-minutes."]}}